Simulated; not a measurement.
{"formula": "PbAt2", "space_group": "R-3m", "property": "electric field gradients and quadrupole couplings", "method": {"name": "r²SCAN+rVV10", "program": "dft", "known_error": "In our tests on 74 crystals, 83 quadrupole couplings of various elements lay typically 10% from the measured ones, and within 25% four times in five, though small ones can be far off."}, "notes": ["The gradients are for atoms at rest. Vzz is the tensor's principal value of largest size.", "Spin–orbit coupling is left out, which can move the gradients at and beside Pb and At. In our tests it moved some heavy elements' by next to nothing, and Bi's in Bi₂Se₃ by over half.", "We haven't compared a gradient at Pb and At with measurement, so the known error doesn't cover it.", "The remaining notes are on the crystal's structure and ground state.", "Nearly all the compounds of At from which the hull is built are copies of like elements' compounds, so a missing competing phase is likelier than usual.", "Spin–orbit coupling, left out unless a result names it, is strong in At. In our r²SCAN tests it raised four astatides' formation energies by 0.2 eV per At atom, lowered KAtF₄'s by as much, and narrowed the astatides' gaps by up to 0.9 eV.", "The ground state's two gaps alone don't show whether spin–orbit coupling has inverted the bands.", "Without spin–orbit coupling, the gap in r²SCAN+rVV10 of a compound of Pb, Bi or Po can be far wider than the real one, as it is in PbTe and Bi₂Te₃.", "With spin–orbit coupling a gap in r²SCAN+rVV10 is usually too narrow, unless the bands are inverted, so it needn't be nearer the real one than the gap without."], "structure": {"cell": {"a": 4.606, "c": 21.919}, "sites": [["Pb", "3a", 0, 0, 0], ["At", "6c", 0, 0, 0.2433]], "relaxed_in": "r²SCAN+rVV10", "starting_structure": "a guess, made by putting other elements into another crystal's structure, with its cell estimated from like compounds, by learned potentials and a fit to DFT's volumes"}, "values": {"sites": {"Pb": {"Vzz_1e21_V_per_m2": -0.44, "asymmetry": 0.0}, "At": {"Vzz_1e21_V_per_m2": 11.0, "asymmetry": 0.0, "Vzz_axis": "along c"}}}, "ground_state": {"method": "r²SCAN+rVV10", "program": "dft", "energy_above_hull_meV_per_atom": 0, "magnetic_order": "none"}, "notes_on_the_results": {"notes": ["By Löwdin's projections, At's p orbital along the axis of Vzz holds 1.72 electrons, and the two across it 1.74 each on average. These counts move charge from anions to cations, so they compare only between sites with like neighbours, and to about 0.03 electron. In our tests an imbalance of under 0.2 electron followed the gradient poorly."]}, "run_times": {"this_property": ["r²SCAN+rVV10 single point with electric field gradients (3 atoms, 256 k-points): 14 s on 4 vCPUs (Intel Xeon).", "r²SCAN+rVV10 single point (3 atoms, 256 k-points): 8 s on 4 vCPUs (Intel Xeon).", "Together these used 88 vCPU-seconds."]}}